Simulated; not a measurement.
{"formula": "CaBi2SnO6", "space_group": "R3", "property": "refractive index and optical absorption", "method": {"name": "r²SCAN with spin–orbit coupling, by independent particles, with the shift that would give HSE06's gap without the coupling, and without excitons, local fields or phonons", "program": "dft", "known_error": "In our tests it missed 15 measured gaps of compounds of Tl, Pb or Bi by 0.4 eV on average, mostly too low, and eight refractive indices were 4% too high."}, "notes": ["Each transition is smeared by 0.1 eV, which limits how well an onset is placed.", "The remaining notes are on the crystal's structure and ground state.", "With spin–orbit coupling a gap in r²SCAN is usually too narrow, so it needn't be nearer the real one than the gap without."], "values": {"refractive_index_at_long_wavelengths": 2.25, "electronic_permittivity": 5.08, "refractive_index_at_589_nm": 2.36, "refractive_index_at_589_nm_by_polarisation": {"across c": 2.38, "along c": 2.31}, "birefringence_at_long_wavelengths": 0.056, "birefringence_at_589_nm": 0.075, "abbe_number": 15, "onset_of_direct_absorption_at_1_per_μm_eV": 3.78, "onset_above_band_gap_eV": 0.05, "onset_of_direct_absorption_at_10_per_μm_eV": 3.84, "direct_absorption_at_589_nm_per_μm": 0, "efficiency_of_an_ideal_solar_cell_0.5_μm_thick_by_direct_absorption_percent": 0.3}, "structure": {"cell": {"a": 5.89, "c": 14.804}, "sites": [["Ca", "3a", 0, 0, 0], ["Bi", "3a", 0, 0, 0.2175], ["Bi", "3a", 0, 0, 0.717], ["Sn", "3a", 0, 0, 0.5082], ["O", "9b", 0.0111, 0.4187, 0.7793], ["O", "9b", 0.033, 0.7551, 0.6069]], "relaxed_in": "r²SCAN", "starting_structure": "a calculated one from the Alexandria database"}, "ground_state": {"method": "r²SCAN", "program": "dft", "energy_above_hull_meV_per_atom": 39, "magnetic_order": "none"}, "notes_on_the_results": {"notes": ["Every transition is moved up by 0.70 eV, which without the coupling would make the least direct gap 4.32 eV, as in HSE06. The coupling narrows r²SCAN's least direct gap by 0.54 eV, to 3.08 eV, which the shift makes 3.78 eV. It narrows r²SCAN's band gap by 0.50 eV, and the same change turns the 4.23 eV in HSE06 into 3.73 eV.", "Up to 11 eV, the mean ε₂, smoothed, has peaks of 5.1 at 4.4 eV, 6.7 at 5.9 eV, 5.5 at 7.2 eV and 3.5 at 10.1 eV.", "Without the coupling, by the same functional and shift, absorption would reach 1 per μm at 4.32 eV, which is 0.09 eV above its band gap of 4.23 eV; the index at 589 nm would be 2.29; the Abbe number would be 20.2; a film's efficiency would be 0.0%.", "The remaining notes are on the crystal's structure and ground state.", "Without spin–orbit coupling, a wide gap in r²SCAN of an oxide of Bi is typically within about 10% of the measured edge of absorption."]}, "run_times": {"this_property": ["r²SCAN single point (10 atoms, 4×4×4 k-mesh): 6 s on 4 vCPUs (AMD EPYC).", "HSE06 single point with band energies (10 atoms, 50 k-points, bands at 3 k-points): 18 s on 16 vCPUs (AMD EPYC).", "r²SCAN+SOC single point with band energies (10 atoms, 4×4×4 k-mesh, with a search for the band edges over many further k-points): 16 s on 16 vCPUs (AMD EPYC).", "r²SCAN+SOC single point with independent-particle optics (10 atoms, 98 k-points, 6,272-point k-mesh for the optics, 74 empty bands): 15 min on 32 vCPUs (AMD EPYC).", "r²SCAN single point with independent-particle optics (10 atoms, 98 k-points, 6,272-point k-mesh for the optics, 37 empty bands): 3.6 min on 16 vCPUs (AMD EPYC).", "r²SCAN single point with independent-particle optics (10 atoms, 5×5×5 k-mesh, 37 empty bands): 5.0 min on 4 vCPUs (AMD EPYC).", "Together these used 9.5 vCPU-hours."]}}